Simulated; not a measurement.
{"formula": "Co8RhS8", "space_group": "Fm-3m", "property": "plasma frequency and Fermi velocity", "method": {"name": "r²SCAN", "program": "The DFT code and BoltzTraP2 26.3.1", "known_error": "In our tests on 28 metals, its plasma frequencies missed the measured ones by 13% in the median and were mostly too high, most of all in the magnets Fe and FeSn, at 1.7 and 2.6 times the measured."}, "notes": ["BoltzTraP2 interpolated the bands from 102 irreducible k-points. The sums over the Fermi surface are at 300 K, without spin–orbit coupling. The plasma frequency is Drude's, unscreened. All electrons are taken to have one mean free path λ, which isn't calculated. Correlations that make electrons heavier are left out.", "These are the figures of the magnetic order that is given, and can change much with that order.", "The remaining notes are on the crystal's structure and ground state.", "r²SCAN puts the magnetic metals Cr, Fe and Co too low in energy beside many of their compounds, so this crystal's energy above the hull may be too high."], "caution": "The crystal's structure or ground state is in some doubt; see the notes after the results.", "values": {"plasma_frequency_eV": 2.01, "rms_fermi_velocity_1e5_m_per_s": 2.87, "resistivity_times_mean_free_path_1e-16_ohm_m2": 35.6}, "structure": {"cell": {"a": 9.83}, "sites": [["Co", "32f", 0.3739, 0.3739, 0.3739], ["Rh", "4a", 0, 0, 0], ["S", "8c", 0.25, 0.25, 0.25], ["S", "24e", 0.2438, 0, 0]], "relaxed_in": "r²SCAN", "starting_structure": "a calculated one from the Materials Project"}, "ground_state": {"method": "r²SCAN", "program": "dft", "energy_above_hull_meV_per_atom": 12, "magnetic_order": "antiferromagnetic", "kind_of_order_is_decided_in_this_method": false}, "notes_on_the_results": {"notes": ["On their own k-mesh, these sums have 0.26 states per eV and atom at the Fermi level.", "The remaining notes are on the crystal's structure and ground state.", "The magnetic order is undecided, since the lowest states are too close to rank with confidence. DFT often gives a metal weak moments that the real one lacks, so this one's may not be real."]}, "run_times": {"this_property": ["r²SCAN single point with band energies, 3 runs (17 atoms, 7×7×7 k-mesh, spin-polarised): from 29 s (bands at 40 k-points) to 92 s (bands at 320 k-points) on 16 vCPUs (AMD EPYC), summing to 2.8 min.", "BoltzTraP2, band interpolation and Boltzmann transport, 2 runs (17 atoms, 10 bands): 4 s (40 irreducible k-points) and 5 s (102 irreducible k-points) on 4 vCPUs (AMD EPYC).", "Together these used 45 vCPU-minutes."]}}